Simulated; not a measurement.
{"formula": "BaNiO3", "space_group": "P6_3/mmc", "property": "a calculation that gave no result", "of": {"calculation": "band gap's change with temperature"}, "method": {"name": "the non-adiabatic theory of Allen, Heine and Cardona, with r²SCAN's electrons and harmonic phonons from displaced atoms in a supercell", "program": "VASP 6.6.1, and our DFT code for the ground state and the response to a field"}, "notes": ["The remaining notes are on the crystal's structure and ground state.", "In a compound of low-spin Fe, Co or Ni without moments, the gap in r²SCAN+U can be too wide as well as too narrow."], "structure": {"cell": {"a": 5.65, "c": 4.779}, "sites": [["Ba", "2c", "1/3", "2/3", 0.25], ["Ni", "2a", 0, 0, 0], ["O", "6h", 0.8532, 0.7064, 0.25]], "relaxed_in": "r²SCAN+U (U = 2.4 eV on Ni)", "starting_structure": "a measured one from the Crystallography Open Database"}, "ground_state": {"method": "r²SCAN+U", "program": "our DFT code", "energy_above_hull_meV_per_atom": 0, "magnetic_order": "none"}, "notes_on_the_results": {"notes": ["In r²SCAN it has an imaginary phonon, of 3i meV, away from Γ, so there are no harmonic vibrations to average over. So soft a mode depends on the functional and the meshes, and needn't mean that the crystal distorts. That phonon's wave vector is (0.333, 0.333, 0), in the reciprocal axes of the cell that is given.", "The vibrations are calculated without Hubbard's correction, in the cell that was relaxed with it, so this may come from the calculation and not from the crystal."]}, "run_times": {"this_calculation": ["Our DFT code, r²SCAN single point (10 atoms, 150 k-points): 7 s on 4 vCPUs (AMD EPYC).", "Our DFT code, r²SCAN DFPT permittivity and Born charges with their ground state (10 atoms, 150 k-points, further k-points of its own for the field's response): 9 s on 16 vCPUs (AMD EPYC).", "The learned potential PET-OMAD, relaxation, and quasi-harmonic phonons in supercells (10-atom unit cell): 1.8 min on 4 vCPUs (AMD EPYC)."]}}